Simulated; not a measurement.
{"formula": "Sr5AuP", "space_group": "P2_1/m", "property": "Bader charges", "method": {"name": "r²SCAN, with Bader's analysis of the density", "program": "our DFT code", "known_error": "In our tests on over 100 crystals, our DFT code's and VASP's mean charges of an element differed by 0.01 e in the median, and by about 0.3 e at most, in perchlorates, where our DFT code's match a calculation with all the electrons."}, "notes": ["Sites are numbered by element in the order of the structure's list, and are given only where an element's atoms differ by 0.05 e or more.", "A Bader charge is not an oxidation state: in a salt it's usually smaller, and in an alloy it also counts how the atoms share the space.", "Our own script averages the atoms' charges, and gives any maximum of the density on a bond between two like atoms of a non-metal or metalloid to those atoms.", "The values leave out spin–orbit coupling.", "The remaining notes are on the crystal's structure and ground state.", "r²SCAN can give a metal moments that are too large, or that the real one lacks, and can choose the wrong order."], "caution": "Some of these results are doubtful; see the notes after them.", "structure": {"cell": {"a": 8.041, "b": 4.32, "c": 17.075, "beta": 90.91}, "sites": [["Sr", "2e", 0.0625, 0.25, 0.2091], ["Sr", "2e", 0.1314, 0.25, 0.5921], ["Sr", "2e", 0.4008, 0.25, 0.8019], ["Sr", "2e", 0.6244, 0.25, 0.5915], ["Sr", "2e", 0.7858, 0.25, 0.0009], ["Au", "2e", 0.6268, 0.25, 0.3399], ["P", "2e", 0.0835, 0.25, 0.8914]], "relaxed_in": "r²SCAN", "starting_structure": "a calculated one from the Alexandria database"}, "values": {"mean_charges_e": null}, "ground_state": {"method": "r²SCAN", "program": "our DFT code", "energy_above_hull_meV_per_atom": 42, "magnetic_order": "ferromagnetic", "kind_of_order_is_decided_in_this_method": false}, "notes_on_the_results": {"notes": ["A run for this analysis departs from the ground state's: a moment differs by 0.41 μB. So one of the two isn't converged, or they are in different states. For that reason its figures, which follow, don't count as the crystal's values.", "Bader charges, in e, as each element's mean: Sr +0.91, Au −2.37 and P −2.16.", "Where an element's atoms differ, their charges by site are: Sr1 +1.22, Sr2 +0.43, Sr3 +0.78, Sr4 +0.89 and Sr5 +1.22.", "The atoms' regions have mean volumes, in Å³, of: Sr 37.6, Au 61.8 and P 46.9.", "The remaining notes are on the crystal's structure and ground state.", "The magnetic order is undecided, since no order with opposed spins was tried."]}, "run_times": {"this_property": ["Our DFT code, r²SCAN single point with Bader charges (14 atoms, 144 k-points, spin-polarised): 9.2 min on 16 vCPUs (AMD EPYC)."]}}